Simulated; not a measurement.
{"formula": "Ti3GaC", "space_group": "Cmcm", "property": "surface energy and work function", "of": {"face": "(0 1 0)", "termination": "half a plane of Ga, with 2 Ti at 1.30 Å beneath it as cut"}, "method": {"name": "r²SCAN on a slab", "program": "dft", "known_error": "In our r²SCAN tests, work functions were 0.2 eV too low on average and up to 0.7 (37 faces of 16 crystals), and five elements' mean surface energies within 21% of measurement; compounds' are untested."}, "notes": ["The surface stress is rough: in our test on one face of a metal, it went from 0.8 to 1.9 N/m with the mesh and the thickness.", "The cut leaves half of one plane on each side, and a face that ends in a whole plane can have very different values.", "The cut breaks 38.0 Ti–Ga (2.70 to 3.10 Å) and 15.2 Ti–Ti (3.12 Å) bonds per nm², for the two new faces together.", "The slab is bare and stoichiometric. A learned potential (PET-OMat) chose its cut and starting positions, from which r²SCAN relaxed it. A reconstruction may have been missed, and no other thickness was tried."], "structure": {"cell": {"a": 3.132, "b": 10.676, "c": 8.406}, "sites": [["Ti", "4c", 0, 0.0394, 0.25], ["Ti", "8f", 0, 0.3723, 0.0406], ["Ga", "4c", 0, 0.7489, 0.25], ["C", "4a", 0, 0, 0]], "relaxed_in": "r²SCAN", "starting_structure": "a calculated one from the Open Quantum Materials Database", "slab": {"atoms": 30, "thickness_A": 16.0, "surface_cell": {"a": 3.13, "b": 8.41, "gamma": 90.0}}}, "values": {"surface_energy_J_per_m2": 2.17, "work_function_eV": 4.13, "tensile_surface_stress_averaged_over_directions_N_per_m": 2.3, "outer_atoms_move_out_from_slab_middle_A": {"Ga": -0.14}}, "ground_state": {"method": "r²SCAN", "program": "dft", "energy_above_hull_meV_per_atom": 0, "magnetic_order": "none"}, "notes_on_the_results": {"notes": ["Another cut of this face gives 2.27 J/m², as the mean of its two sides."]}, "run_times": {"this_property": ["The learned potential PET-OMat, first guess at the structure, which DFT may not use (10 atoms): 7 s on 4 vCPUs (Intel Xeon).", "The learned potential PET-OMat, screening and relaxations of candidate slabs, 3 runs (at most 112 atoms): from 44 s (1 face) to 5.5 min (14 faces) on 16 vCPUs (AMD EPYC), summing to 7.7 min.", "r²SCAN relaxation in a fixed cell, 2 runs (cell with vacuum): 58 s (20 atoms, 84 k-points, 5 steps) and 88 s (30 atoms, 60 k-points, 6 steps) on 16 vCPUs (Intel Xeon).", "r²SCAN relaxation in a fixed cell (30 atoms, 60 k-points, cell with vacuum, 5 steps): 4 s on one H100 GPU.", "r²SCAN relaxation in a fixed cell (30 atoms, 48 k-points, cell with vacuum, 5 steps): 2.9 min on 4 vCPUs (AMD EPYC 9R45).", "r²SCAN single point, 3 runs: from 32 s (10 atoms, 1,638 k-points) to 5.2 min (30 atoms, 126 k-points, cell with vacuum) on 4 vCPUs, summing to 10 min.", "r²SCAN single point, 4 runs: from 13 s (10 atoms, 1,440 k-points) to 93 s (30 atoms, 108 k-points, cell with vacuum) on 16 vCPUs (AMD EPYC), summing to 2.8 min.", "r²SCAN relaxation in a fixed cell (30 atoms, 48 k-points, cell with vacuum, 6 steps): 83 s on 16 vCPUs (AMD EPYC).", "r²SCAN single point (30 atoms, 108 k-points, cell with vacuum): 93 s on 16 vCPUs (AMD EPYC).", "Together these used 5.1 vCPU-hours and 4 s of an H100.", "These runs were for 5 cuts of its faces together."]}}